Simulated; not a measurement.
{"formula": "ScZn3", "space_group": "Cmcm", "property": "optical response and colour of a metal", "method": {"name": "r²SCAN", "program": "dft", "known_error": "In our tests on 21 metals, its reflectance near 633 nm missed the measured one by 4 percentage points in the median, but by 19 to 28 in copper, TiN and AuAl₂, and in an earlier test by 38 in VN."}, "notes": ["The spectrum is that of independent particles, without local fields or spin–orbit coupling. The free electrons' damping isn't calculated, but taken as 0.1 eV. The transitions between bands are smeared by 0.1 eV, and their lifetimes, which would smooth peaks and dips, are left out.", "A reflectance is a flat surface's at normal incidence, and the colour is that of its mirror reflection in daylight. They and ε are means over polarisations. The film is free-standing and has that mean ε, and the sunlight is AM1.5G. The sphere is far smaller than the wavelength, and a value for a range is a mean over photon energy.", "The lowest plasmon is taken as the first energy at which ε₁ rises through zero with an ε₂ under 2, or under 5 if that zero is sharp. The strongest peak of energy loss can lie far higher. Over 8 eV ε₁ often grazes zero, so the plasmon can be many eV wide, and another zero could have counted. Its energy hasn't been tested against measurement."], "caution": "The crystal's structure or ground state is in some doubt; see the notes after the results.", "structure": {"cell": {"a": 6.256, "b": 9.678, "c": 4.269}, "sites": [["Sc", "4c", 0, 0.1398, 0.25], ["Zn", "4c", 0, 0.6705, 0.25], ["Zn", "8g", 0.2105, 0.4095, 0.25]], "relaxed_in": "r²SCAN", "starting_structure": "a calculated one from the Open Quantum Materials Database"}, "values": {"unscreened_plasma_energy_of_free_electrons_eV": 5.13, "least_unscreened_plasma_energy_over_polarisations_eV": 4.38, "polarisation_of_plasmon_and_onset": "along c", "lowest_plasmon_eV": 13.58, "interband_onset_eV": null, "reflectance_percent": {"450 nm": 51, "550 nm": 58, "633 nm": 63, "650 nm": 63}, "permittivity_at_633_nm": {"ε1": -9.6, "ε2": 17}, "interband_ε2": {"0.5 eV": 74, "0.75 eV": 49, "1 eV": 36, "1.25 eV": 30, "1.5 eV": 25, "2 eV": 16, "3 eV": 13, "5 eV": 9.8}, "plasmonic_quality_−ε1/ε2_at_633_nm": 0.57, "colour_CIELAB": {"L*": 81, "a*": 3, "b*": 7, "C*": 7}, "sunlight_absorbed_by_an_opaque_piece_percent": 36, "daylight_through_a_10_nm_film_percent": 31, "width_of_hyperbolic_range_eV": 0.0, "absorption_of_a_small_sphere_in_water_um2_per_um3": {"400 to 700 nm": 19, "700 to 1350 nm": 4.8}, "mean_interband_ε2_from_800_to_2500_nm": 40}, "ground_state": {"method": "r²SCAN", "program": "dft", "energy_above_hull_meV_per_atom": 28, "magnetic_order": "none"}, "notes_on_the_results": {"notes": ["The free electrons' plasma energy is 5.13 eV (4.4 along a, 5.0 along b and 5.9 along c). The plasmon is given for light polarised along c, where the crystal conducts best. That polarisation's ε₁ first rises through zero at 2.17 eV, but with an ε₂ of 13 that is too damped to count as a plasmon. The lowest zero that is sharp, or has little loss, is the plasmon at 13.58 eV.", "For light polarised along c, the ε₂ of the transitions between bands is already over 1 at 0.3 eV, the lowest energy that is looked at, so no onset is given. A clear window, in which it stays under 1 just above the plasmon, is looked for only where the plasmon lies under 5 eV.", "At 633 nm, by axis, ε is −8.7 + 19i along a, −17 + 17i along b and −3.1 + 14i along c. Depending on the polarisation, it reflects 63% along a, 74% along b and 53% along c, a contrast of 21 points.", "The absorption of a small sphere of it in water has no strong, clear peak between 0.5 and 5 eV, but rises to 55 μm² per μm³ by 5 eV. The sphere's plasmon needs ε₁ near −3.5 and a small ε₂.", "From 2.18 eV to 2.94 eV, ε₁ is negative for one polarisation and positive for another, and that is the widest of several such stretches. But to count as hyperbolic it has to be larger in size than ε₂ in both, and no such range is 0.05 eV wide. Within that stretch it comes nearest at 2.60 eV, where ε is −2.8 + 12i along a, −5.1 + 9.1i along b and 5.2 + 15i along c.", "The remaining notes are on the crystal's structure and ground state.", "The crystal lies 28 meV per atom above another structure of this formula, one built by analogy with a form of LuZn₃, in space group Pnma."]}, "run_times": {"this_property": ["r²SCAN single point with independent-particle optics (8 atoms, 480 k-points, 240-point k-mesh for the optics, 100 bands, k·p interpolation between the k-points): 74 s on 4 vCPUs (AMD EPYC)."]}}